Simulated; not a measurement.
{"subject": "A step of wet etching: the Si–O bond of Si(OSiH₃)(OH)₂–OSiH₃, attacked in water by F⁻ with NH₄⁺, with 3 further water molecules", "context": "The cluster is a free molecule that stands for one site of SiO₂, with no lattice to hold it. The etchant is met in ammonium fluoride. Clusters and etchants are crossed systematically, so this needn't be a workable etch, and one step's rate isn't a film's etch rate.", "cluster_smiles": "O[Si:1](O)(O[SiH3])[O:2][SiH3]", "etchant_smiles": "[F-:3].[NH4+]", "numbered_atoms": "1 is the centre, 2 leaves it, and 3 or an atom like it attacks. Protons on N, O, S and halogens are free to move, so the names are of the starting forms.", "total_charge": 0, "method": {"search": "A learned potential (OrbMol-v2), with a correction for the solvent that we fitted to DFT, searched at random for the complexes, intermediates and saddles, with protons passing directly or by way of the other molecules. It kept only paths on which the named etchant breaks the named bond, though a water may bind the centre too, and which leave the cluster's other bonds whole. So an attack by another of the molecules, on another bond or on a capping group may be faster. Most of that search ran on a quicker network that we taught to copy the potential, which then refined the lowest. All structures are closed shells, so no path by way of radicals, or of the solid's own electrons and holes, was searched.", "structures_and_vibrations": "B3LYP-D4 in PySCF, in a C-PCM continuum of water with SMD's radii (but at least 2 Å for metals), then converged the lowest candidates, followed each saddle downhill to both its ends by relaxations in short steps, and gave the vibrations, by differences of its forces. Its basis is def2-SVP on H to F, and def2-TZVP on heavier atoms without the main groups' f functions, with diffuse functions on N, chalcogens and halogens. Every structure, vibration and energy here is from DFT or beyond. ", "energies": "Final energies are single points by PySCF, in the def2-TZVPD basis with density fitting, in SMD's continuum of water at 25 °C, with SMD18's radii for Br and I and at least 2 Å for each metal. Elements past Kr have def2's scalar-relativistic core potentials, and there is no other relativity, no spin–orbit coupling and no counterpoise correction. The second continuum is C-PCM, with 1.2 times the van der Waals radii (1.32 Å for H, and at least 2.4 Å for metals) and no surface tensions. The values in a vacuum are on the same structures. There most ions with two or more negative charges don't bind their last electrons, which only the basis holds in. CCSD(T) is a composite estimate of its basis limit in a vacuum, with ωB97M-V's solvation energy added: Hartree–Fock in quadruple zeta, MP2's correlation extrapolated from triple and quadruple zeta (both by PySCF), and Psi4's DLPNO-CCSD(T) less its local MP2 in triple zeta, with its normal cut-offs, but for a tight one on pairs and looser ones on triples. The bases are jun-cc-pV(n+d)Z for H, B to F and Al to Cl, cc-pwCVnZ for the d block, and aug-cc-pwCVnZ less its highest diffuse shell for the heavier p block, with core potentials from Cu on. The d block's outer cores and the heavier p block's d shells are correlated, and other cores are frozen. On 14 small reactions of ours, the local approximation was 0.014 eV (0.6% of their mean size) from canonical CCSD(T) on average, and at most 0.04 eV (3%), and bound every complex a little too weakly.", "charges_and_bond_orders": "Charges, Wiberg's bond orders (both in intrinsic atomic orbitals) and frontier levels are ωB97M-V's in SMD. Atoms are numbered by their lines in that point's own structure, and angles are in degrees.", "free_energies": "A free energy adds to each method's energy the zero-point and thermal terms of a rigid rotor and harmonic oscillator, with Grimme's free-rotor entropy for soft modes, at 1 mol/L. Each state is the lowest arrangement that was found for it, with no symmetry number or entropy of conformers, so values are for one bond. Changes of conformer and of hydrogen bonds, the moves of protons away from an intermediate's centre or within the reactants' and products' complexes, and a metal's uptake of water are all taken to be fast.", "barriers_and_rates": "The barrier is the largest rise in free energy along the path, from the separate reactants, their complex, or any intermediate that is reached before that rise's top. B3LYP-D4, with estimated thermal terms, judges which minima off the path are so reached. But where such a minimum seemed deep enough to raise the barrier, and its way in lay within about 30 kJ/mol of that top, ωB97M-V at 25 °C settles it for all methods. Every method's barrier is along the path that is lowest by ωB97M-V, which needn't be its own lowest. Rates are Eyring's, with no tunnelling or recrossing. The continuum is that of pure water at 25 °C at every temperature, which is a rough stand-in for a hot or concentrated bath, and its own entropy is counted in the energy. Bringing molecules together costs a gas's entropy here, so a barrier from the separate reactants probably grows too fast with temperature, by roughly 15 kJ/mol in 100 K, and these rates give no reliable activation energy."}, "known_errors": "These calculations missed their check against measurements, in every method. On 31 measured rates of molecules in water, ωB97M-V's barriers are 13 kJ/mol (17%) off on average, which is over a hundredfold in rate. It orders 49 of 53 clearly different pairs of molecules' rates rightly, but its differences are about as far off as the measured ones are large. Against 19 etch rates of Si, Ge and their compounds, each taken as one site's barrier, it's 27 kJ/mol (30%) off, and orders only 16 of 21 clear pairs rightly, so it doesn't predict selectivities. Its 22 activation energies are 30 kJ/mol (51%) too low on average. No molecule tested an oxidation, fluoride's attack on Si, or any bond of Si or Ge but Si–O, and nothing tested HfO₂, ZrO₂, a low-k film or any III–V compound but AlN. For Si–O bonds, ωB97M-V's barriers are 13 kJ/mol (19%) too high on average for four methylsiloxanes with H₃O⁺ and OH⁻, but 30 (30%) too low against six etch rates of silica. In our own tests, three new searches in place of the one, with an earlier and less thorough way of following them up, moved 102 barriers by 4 kJ/mol (6%) on average, 13 of them by over 10, and by at most 26. Converging and vibrating the structures again in a triple-zeta basis on every atom moved 21 smaller cases' barriers by 1.2 kJ/mol (1.4%) on average, and by at most 4. The forces leave out the grid's response. Adding it, on a finer grid, moved 34 structures' free energies by 0.3 kJ/mol on average (0.4% of a typical barrier), and by at most 3.", "separate_reactants": {"about": "The zero of every level is the cluster alone at 1 mol/L, and the etchant together with its waters at 1 mol/L, each in the continuum. That leaves out the coming together of F⁻ and NH₄⁺ from a dilute bath, whose free energy is −6 kJ/mol by ωB97M-V at 1 mol/L, from three waters round each. The etchant's waters are arranged as in a further search, for forms with fewer hydrogen bonds, whose softer vibrations lower the free energy. ", "cluster": {"centre": "Si2", "centre's_charge": 1.96, "centre's_neighbours": [{"atoms": "Si2–O6", "group": "O(Si), which leaves", "length_ang": 1.619, "bond_order": 0.73, "charge": -1.02, "hydrogen_bonds_accepted": 0}, {"atoms": "Si2–O1", "group": "OH", "length_ang": 1.633, "bond_order": 0.76, "charge": -0.91, "hydrogen_bonds_accepted": 0, "angle_from_the_leaving_atom": 105}, {"atoms": "Si2–O3", "group": "OH", "length_ang": 1.636, "bond_order": 0.75, "charge": -0.91, "hydrogen_bonds_accepted": 0, "angle_from_the_leaving_atom": 112}, {"atoms": "Si2–O4", "group": "O(Si)", "length_ang": 1.619, "bond_order": 0.72, "charge": -1.02, "hydrogen_bonds_accepted": 0, "angle_from_the_leaving_atom": 111}], "highest_filled_eV": -11.099, "lowest_empty_eV": 0.637, "imaginary_modes_counted_as_real_per_cm": ["16i"]}, "etchant_with_its_waters": {"molecules": "F⁻ + NH₄⁺ + 3 H₂O", "highest_filled_eV": -11.274, "imaginary_modes_counted_as_real_per_cm": ["50i", "33i", "23i", "15i"]}}, "mechanism": "associative: the centre takes a new group, and the bond breaks afterwards", "lowest_path_found": [{"point": "the reactants' complex", "molecules": "Si₃H₈O₄ + F⁻ + NH₄⁺ + 3 H₂O", "free_energy_at_25_C_kJ_per_mol": {"ωB97M-V": 26.4, "PBE0-D3(BJ)": 17.1, "r²SCAN-D4": 17.2, "LC-ωPBE-D3(BJ)": 28.1, "ωB97M-V in C-PCM": 15.9}, "energy_without_thermal_terms_by_ωB97M-V_kJ_per_mol": -57.3, "centre": "Si2", "centre's_charge": 1.93, "centre's_neighbours": [{"atoms": "Si2–O6", "group": "O(Si), which leaves", "length_ang": 1.628, "bond_order": 0.71, "charge": -1.02, "hydrogen_bonds_accepted": 0}, {"atoms": "Si2–O1", "group": "OH", "length_ang": 1.619, "bond_order": 0.8, "charge": -0.95, "hydrogen_bonds_accepted": 0, "angle_from_the_leaving_atom": 107}, {"atoms": "Si2–O3", "group": "OH", "length_ang": 1.631, "bond_order": 0.76, "charge": -0.94, "hydrogen_bonds_accepted": 0, "angle_from_the_leaving_atom": 106}, {"atoms": "Si2–O4", "group": "O(Si)", "length_ang": 1.637, "bond_order": 0.7, "charge": -1.02, "hydrogen_bonds_accepted": 0, "angle_from_the_leaving_atom": 110}]}, {"point": "saddle 1", "what": "Between the two ends of its descents, Si2–F8 forms.", "unstable_mode_per_cm": "138i", "that_mode_mostly_changes": ["Si2–F8"], "free_energy_at_25_C_kJ_per_mol": {"ωB97M-V": 47.2, "PBE0-D3(BJ)": 51.1, "r²SCAN-D4": 44.4, "LC-ωPBE-D3(BJ)": 55.6, "ωB97M-V in C-PCM": 45.8}, "energy_without_thermal_terms_by_ωB97M-V_kJ_per_mol": -42.9, "centre": "Si2", "centre's_charge": 1.89, "centre's_neighbours": [{"atoms": "Si2–O6", "group": "O(Si), which leaves", "length_ang": 1.678, "bond_order": 0.63, "charge": -1.03, "hydrogen_bonds_accepted": 0}, {"atoms": "Si2–O1", "group": "OH", "length_ang": 1.644, "bond_order": 0.76, "charge": -0.92, "hydrogen_bonds_accepted": 0, "angle_from_the_leaving_atom": 98}, {"atoms": "Si2–O3", "group": "OH", "length_ang": 1.667, "bond_order": 0.69, "charge": -0.88, "hydrogen_bonds_accepted": 1, "angle_from_the_leaving_atom": 95}, {"atoms": "Si2–O4", "group": "O(Si)", "length_ang": 1.649, "bond_order": 0.68, "charge": -1.01, "hydrogen_bonds_accepted": 0, "angle_from_the_leaving_atom": 98}, {"atoms": "Si2–F8", "group": "F", "length_ang": 2.133, "bond_order": 0.24, "charge": -0.64, "hydrogen_bonds_accepted": 2, "angle_from_the_leaving_atom": 177}]}, {"point": "intermediate 1", "what": "an adduct", "molecules": "Si₃H₈O₄F⁻ + NH₄⁺ + 3 H₂O", "free_energy_at_25_C_kJ_per_mol": {"ωB97M-V": 36.1, "PBE0-D3(BJ)": 37.6, "r²SCAN-D4": 31.3, "LC-ωPBE-D3(BJ)": 43.8, "ωB97M-V in C-PCM": 26.7}, "energy_without_thermal_terms_by_ωB97M-V_kJ_per_mol": -58.3, "centre": "Si2", "centre's_charge": 1.9, "centre's_neighbours": [{"atoms": "Si2–O6", "group": "O(Si), which leaves", "length_ang": 1.774, "bond_order": 0.52, "charge": -1.02, "hydrogen_bonds_accepted": 1}, {"atoms": "Si2–O1", "group": "OH", "length_ang": 1.688, "bond_order": 0.67, "charge": -0.88, "hydrogen_bonds_accepted": 1, "angle_from_the_leaving_atom": 92}, {"atoms": "Si2–O3", "group": "OH", "length_ang": 1.688, "bond_order": 0.67, "charge": -0.88, "hydrogen_bonds_accepted": 1, "angle_from_the_leaving_atom": 91}, {"atoms": "Si2–O4", "group": "O(Si)", "length_ang": 1.673, "bond_order": 0.66, "charge": -1.01, "hydrogen_bonds_accepted": 0, "angle_from_the_leaving_atom": 90}, {"atoms": "Si2–F8", "group": "F", "length_ang": 1.718, "bond_order": 0.48, "charge": -0.64, "hydrogen_bonds_accepted": 0, "angle_from_the_leaving_atom": 179}]}, {"point": "saddle 2", "what": "Between the two ends of its descents, Si2–O6 breaks.", "unstable_mode_per_cm": "200i", "that_mode_mostly_changes": ["Si2–O6"], "free_energy_at_25_C_kJ_per_mol": {"ωB97M-V": 76.4, "PBE0-D3(BJ)": 74.4, "r²SCAN-D4": 67.9, "LC-ωPBE-D3(BJ)": 84.6, "ωB97M-V in C-PCM": 69.9}, "energy_without_thermal_terms_by_ωB97M-V_kJ_per_mol": -17.1, "centre": "Si2", "centre's_charge": 1.94, "centre's_neighbours": [{"atoms": "Si2–O6", "group": "O(Si), which leaves", "length_ang": 2.33, "bond_order": 0.21, "charge": -1.04, "hydrogen_bonds_accepted": 2}, {"atoms": "Si2–O1", "group": "OH", "length_ang": 1.651, "bond_order": 0.73, "charge": -0.87, "hydrogen_bonds_accepted": 1, "angle_from_the_leaving_atom": 80}, {"atoms": "Si2–O3", "group": "OH", "length_ang": 1.638, "bond_order": 0.75, "charge": -0.9, "hydrogen_bonds_accepted": 1, "angle_from_the_leaving_atom": 85}, {"atoms": "Si2–O4", "group": "O(Si)", "length_ang": 1.629, "bond_order": 0.71, "charge": -1.01, "hydrogen_bonds_accepted": 0, "angle_from_the_leaving_atom": 84}, {"atoms": "Si2–F8", "group": "F", "length_ang": 1.647, "bond_order": 0.56, "charge": -0.62, "hydrogen_bonds_accepted": 0, "angle_from_the_leaving_atom": 174}]}, {"point": "the products' complex", "molecules": "Si₂H₅O₃F + SiH₃O⁻ + NH₄⁺ + 3 H₂O", "free_energy_at_25_C_kJ_per_mol": {"ωB97M-V": 46.4, "PBE0-D3(BJ)": 32.8, "r²SCAN-D4": 30.4, "LC-ωPBE-D3(BJ)": 51.6, "ωB97M-V in C-PCM": 39.1}, "energy_without_thermal_terms_by_ωB97M-V_kJ_per_mol": -36.1, "centre": "Si2", "centre's_charge": 1.99, "centre's_neighbours": [{"atoms": "Si2–O6", "group": "O(Si), which leaves", "length_ang": 3.58, "bond_order": 0, "charge": -1.02, "hydrogen_bonds_accepted": 3}, {"atoms": "Si2–O1", "group": "OH", "length_ang": 1.611, "bond_order": 0.81, "charge": -0.94, "hydrogen_bonds_accepted": 1}, {"atoms": "Si2–O3", "group": "OH", "length_ang": 1.625, "bond_order": 0.77, "charge": -0.92, "hydrogen_bonds_accepted": 1}, {"atoms": "Si2–O4", "group": "O(Si)", "length_ang": 1.611, "bond_order": 0.74, "charge": -1.02, "hydrogen_bonds_accepted": 0}, {"atoms": "Si2–F8", "group": "F", "length_ang": 1.616, "bond_order": 0.61, "charge": -0.59, "hydrogen_bonds_accepted": 0}]}], "barrier": {"at_25_C_kJ_per_mol": {"ωB97M-V": 76.4, "PBE0-D3(BJ)": 74.4, "r²SCAN-D4": 67.9, "LC-ωPBE-D3(BJ)": 84.6, "ωB97M-V in C-PCM": 69.9}, "range_over_the_methods_kJ_per_mol": 16.7, "that_range_as_percent_of_ωB97M-V's_barrier": 22, "by_ωB97M-V_it_runs": "from the separate reactants to saddle 2", "its_parts_by_ωB97M-V_kJ_per_mol": {"energy_in_a_vacuum": -101.5, "the_continuum": 84.4, "zero_point_energy": 20.3, "thermal_enthalpy": -10.2, "minus_T_times_entropy": 83.4}, "the_same_rise_by_the_structures'_B3LYP-D4_kJ_per_mol": 85.2}, "rates": [{"celsius": 25, "barrier_by_ωB97M-V_kJ_per_mol": 76.4, "log10_of_the_rate_per_second_with_1_mol_per_L_of_etchant_with_its_parts_together": {"ωB97M-V": -0.6, "PBE0-D3(BJ)": -0.2, "r²SCAN-D4": 0.9, "LC-ωPBE-D3(BJ)": -2.0, "ωB97M-V in C-PCM": 0.5}}, {"celsius": 80, "barrier_by_ωB97M-V_kJ_per_mol": 90.3, "log10_of_the_rate_per_second_with_1_mol_per_L_of_etchant_with_its_parts_together": {"ωB97M-V": -0.5, "PBE0-D3(BJ)": -0.2, "r²SCAN-D4": 0.8, "LC-ωPBE-D3(BJ)": -1.7, "ωB97M-V in C-PCM": 0.5}}], "another_path": {"mechanism": "associative: the centre takes a new group, and the bond breaks afterwards", "points": ["the reactants' complex", "saddle 1", "intermediate 1", {"point": "saddle 3", "what": "Between the two ends of its descents, H21 moves from O10 to O6.", "unstable_mode_per_cm": "491i", "that_mode_mostly_changes": ["O10–H21", "O6–H21"], "free_energy_at_25_C_kJ_per_mol": {"ωB97M-V": 81.4, "PBE0-D3(BJ)": 78.0, "r²SCAN-D4": 69.8, "LC-ωPBE-D3(BJ)": 88.2, "ωB97M-V in C-PCM": 70.0}, "energy_without_thermal_terms_by_ωB97M-V_kJ_per_mol": 0.3, "centre": "Si2", "centre's_charge": 1.9, "centre's_neighbours": [{"atoms": "Si2–O6", "group": "OH(Si), which leaves", "length_ang": 1.849, "bond_order": 0.43, "charge": -0.9, "hydrogen_bonds_accepted": 0}, {"atoms": "Si2–O1", "group": "OH", "length_ang": 1.652, "bond_order": 0.74, "charge": -0.91, "hydrogen_bonds_accepted": 1, "angle_from_the_leaving_atom": 90}, {"atoms": "Si2–O3", "group": "OH", "length_ang": 1.681, "bond_order": 0.68, "charge": -0.88, "hydrogen_bonds_accepted": 1, "angle_from_the_leaving_atom": 88}, {"atoms": "Si2–O4", "group": "O(Si)", "length_ang": 1.667, "bond_order": 0.65, "charge": -1.01, "hydrogen_bonds_accepted": 0, "angle_from_the_leaving_atom": 86}, {"atoms": "Si2–F8", "group": "F", "length_ang": 1.721, "bond_order": 0.5, "charge": -0.64, "hydrogen_bonds_accepted": 0, "angle_from_the_leaving_atom": 176}], "other_changing_bonds": [{"atoms": "O6–H21", "length_ang": 1.175, "bond_order": 0.44}, {"atoms": "O10–H21", "length_ang": 1.244, "bond_order": 0.39}]}, {"point": "intermediate 2", "what": "an adduct", "molecules": "Si₃H₉O₄F + NH₃ + 3 H₂O", "free_energy_at_25_C_kJ_per_mol": {"ωB97M-V": 81.4, "PBE0-D3(BJ)": 80.6, "r²SCAN-D4": 74.5, "LC-ωPBE-D3(BJ)": 89.8, "ωB97M-V in C-PCM": 68.8}, "energy_without_thermal_terms_by_ωB97M-V_kJ_per_mol": -3.0, "centre": "Si2", "centre's_charge": 1.91, "centre's_neighbours": [{"atoms": "Si2–O6", "group": "OH(Si), which leaves", "length_ang": 1.902, "bond_order": 0.38, "charge": -0.85, "hydrogen_bonds_accepted": 0}, {"atoms": "Si2–O1", "group": "OH", "length_ang": 1.644, "bond_order": 0.75, "charge": -0.91, "hydrogen_bonds_accepted": 1, "angle_from_the_leaving_atom": 89}, {"atoms": "Si2–O3", "group": "OH", "length_ang": 1.674, "bond_order": 0.69, "charge": -0.88, "hydrogen_bonds_accepted": 1, "angle_from_the_leaving_atom": 87}, {"atoms": "Si2–O4", "group": "O(Si)", "length_ang": 1.661, "bond_order": 0.65, "charge": -1.01, "hydrogen_bonds_accepted": 0, "angle_from_the_leaving_atom": 84}, {"atoms": "Si2–F8", "group": "F", "length_ang": 1.705, "bond_order": 0.51, "charge": -0.63, "hydrogen_bonds_accepted": 0, "angle_from_the_leaving_atom": 176}]}, {"point": "saddle 4", "what": "Between the two ends of its descents, Si2–O6 breaks and H24 moves from O3 to N9.", "unstable_mode_per_cm": "95i", "that_mode_mostly_changes": ["Si2–O6"], "free_energy_at_25_C_kJ_per_mol": {"ωB97M-V": 78.2, "PBE0-D3(BJ)": 80.6, "r²SCAN-D4": 73.9, "LC-ωPBE-D3(BJ)": 87.3, "ωB97M-V in C-PCM": 70.5}, "energy_without_thermal_terms_by_ωB97M-V_kJ_per_mol": 1.1, "note": "By ωB97M-V, with the thermal terms, it lies under a neighbouring minimum, and so is no barrier from that side.", "centre": "Si2", "centre's_charge": 1.93, "centre's_neighbours": [{"atoms": "Si2–O6", "group": "OH(Si), which leaves", "length_ang": 2.158, "bond_order": 0.25, "charge": -0.86, "hydrogen_bonds_accepted": 0}, {"atoms": "Si2–O1", "group": "OH", "length_ang": 1.646, "bond_order": 0.75, "charge": -0.91, "hydrogen_bonds_accepted": 0, "angle_from_the_leaving_atom": 84}, {"atoms": "Si2–O3", "group": "OH", "length_ang": 1.636, "bond_order": 0.75, "charge": -0.9, "hydrogen_bonds_accepted": 2, "angle_from_the_leaving_atom": 85}, {"atoms": "Si2–O4", "group": "O(Si)", "length_ang": 1.643, "bond_order": 0.68, "charge": -1.01, "hydrogen_bonds_accepted": 0, "angle_from_the_leaving_atom": 81}, {"atoms": "Si2–F8", "group": "F", "length_ang": 1.663, "bond_order": 0.55, "charge": -0.62, "hydrogen_bonds_accepted": 0, "angle_from_the_leaving_atom": 177}], "other_changing_bonds": [{"atoms": "O3–H24", "length_ang": 1.051, "bond_order": 0.61}, {"atoms": "N9–H24", "length_ang": 1.559, "bond_order": 0.23}]}, "the products' complex"], "barrier_at_25_C_kJ_per_mol": {"ωB97M-V": 81.4, "PBE0-D3(BJ)": 80.6, "r²SCAN-D4": 74.5, "LC-ωPBE-D3(BJ)": 89.8, "ωB97M-V in C-PCM": 70.5}}, "net_reaction": {"about": "That bond's reaction with the neutral reagent, between separate molecules in the continuum with no explicit water, each at 1 mol/L but for water, which is pure. Against eight measured equilibria, ωB97M-V's net reactions are 28 kJ/mol (109%) too favourable for the four in which HF replaces a borate's OH, and 6 (47%) off on average for the rest. Against the NBS tables (Wagman et al., J. Phys. Chem. Ref. Data 11, Suppl. 2, 1982), ωB97M-V in SMD hydrates a lone HF 14 kJ/mol (43%) too weakly, and a water 4 kJ/mol (16%) too strongly, which by itself makes the side with HF too high.", "smiles": "F + O[Si](O)(O[SiH3])O[SiH3] >> O[SiH3] + O[Si](O)(F)O[SiH3]", "free_energy_at_25_C_kJ_per_mol": {"ωB97M-V": -26.8, "PBE0-D3(BJ)": -24.6, "r²SCAN-D4": -29.7, "LC-ωPBE-D3(BJ)": -23.0, "CCSD(T)": -25.6, "ωB97M-V in C-PCM": -24.1}, "energy_without_thermal_terms_by_ωB97M-V_kJ_per_mol": -21.8}, "other_saddles_or_held_points": {"about": "These are the structures' own B3LYP-D4 energies, with no thermal terms, above the reactants' complex. None is on the paths above.", "list": [{"between": ["the products' complex", "an adduct"], "is_a_saddle": true, "energy_kJ_per_mol": 88.4, "changing_bonds_ang": ["Si–O 2.13"]}]}, "starts_in_the_search": 9630, "series": ["Si–OSiH₃, with OH or OSiH₃ on the centre, in which what changes is the number of OSiH₃ groups on the centre", "Si(OSiH₃)–OSiH₃, with OH or F on the centre, in which what changes is the number of F groups on the centre", "Si(OSiH₃)(OH)₂–OSiH₃ with each etchant"], "structures_ang": {"the separate cluster": ["O -2.441 0.734 0.450", "Si -0.810 0.674 0.385", "O -0.113 2.071 0.872", "O -0.294 0.429 -1.129", "Si 0.935 0.482 -2.228", "O -0.396 -0.566 1.340", "Si 0.429 -1.984 1.510", "H -2.897 1.464 0.005", "H -0.295 2.407 1.763", "H 0.892 1.777 -2.947", "H 2.237 0.339 -1.533", "H 0.745 -0.633 -3.183", "H 1.373 -1.848 2.644", "H 1.174 -2.278 0.263", "H -0.540 -3.069 1.789"], "the reactants' complex": ["O 1.893 0.038 -1.371", "Si 1.626 0.104 0.224", "O 1.054 1.535 0.758", "O 0.597 -1.095 0.651", "Si 0.028 -1.960 1.933", "O 3.064 -0.120 0.955", "Si 4.012 0.288 2.237", "F -0.088 0.054 -2.936", "N -1.592 -1.714 -1.688", "O -2.749 -0.314 0.466", "O -1.300 2.299 -2.540", "O -1.491 2.101 0.118", "H 1.109 0.050 -2.008", "H 0.115 1.782 0.548", "H 1.156 -2.661 2.596", "H -0.942 -2.952 1.421", "H -0.629 -1.065 2.915", "H 5.234 -0.545 2.181", "H 3.288 0.030 3.506", "H 4.379 1.723 2.164", "H -2.051 -1.232 -0.878", "H -0.991 -1.019 -2.221", "H -2.310 -2.100 -2.308", "H -1.007 -2.482 -1.345", "H -2.352 0.588 0.388", "H -3.702 -0.180 0.357", "H -2.146 2.271 -3.010", "H -0.850 1.429 -2.746", "H -1.874 2.903 0.505", "H -1.482 2.244 -0.871"], "saddle 1": ["O -1.607 2.166 1.146", "Si -0.459 1.369 0.278", "O -0.750 0.977 -1.315", "O 0.644 0.460 1.099", "Si 0.634 -0.878 2.060", "O 0.518 2.691 -0.058", "Si 2.091 3.069 0.176", "F -1.692 -0.344 0.587", "N 1.100 -2.452 -1.762", "O 1.504 0.176 -2.693", "O -1.544 -2.535 -0.855", "O -3.636 0.396 2.149", "H -2.345 1.647 1.523", "H -1.353 0.226 -1.422", "H 1.965 -0.914 2.718", "H 0.476 -2.126 1.280", "H -0.405 -0.799 3.113", "H 2.322 4.426 -0.380", "H 2.450 3.079 1.617", "H 2.988 2.112 -0.526", "H 1.707 -2.668 -0.964", "H 1.317 -1.488 -2.116", "H 2.271 0.609 -2.287", "H 1.268 -3.139 -2.503", "H -3.452 0.148 3.067", "H 0.720 0.564 -2.237", "H -2.208 -2.444 -1.555", "H -1.643 -1.723 -0.294", "H 0.095 -2.498 -1.454", "H -2.978 -0.107 1.609"], "intermediate 1": ["O -0.556 -0.455 -1.388", "Si 0.886 -0.320 -0.521", "O 0.869 -0.509 1.157", "O 2.335 -0.098 -1.326", "Si 3.486 -1.080 -1.964", "O 0.687 1.436 -0.369", "Si 1.670 2.631 -0.916", "F 1.046 -2.026 -0.645", "N -3.359 0.200 1.387", "O -0.704 -2.503 2.166", "O -1.456 2.228 1.096", "O -2.386 -2.029 0.006", "H -0.981 0.403 -1.534", "H 0.777 0.328 1.634", "H 4.541 -0.203 -2.527", "H 4.096 -1.953 -0.929", "H 2.941 -1.928 -3.054", "H 1.819 2.621 -2.394", "H 1.028 3.917 -0.534", "H 3.019 2.597 -0.297", "H -4.275 0.516 1.050", "H -2.652 0.968 1.260", "H -3.436 -0.033 2.383", "H -3.056 -0.654 0.850", "H -0.194 -3.326 2.184", "H -0.069 -1.813 1.849", "H -1.817 3.015 0.661", "H -0.678 1.960 0.541", "H -1.821 -2.346 0.750", "H -1.759 -1.544 -0.578"], "saddle 2": ["O -0.252 -1.328 -1.410", "Si 0.885 -1.063 -0.243", "O 0.456 -0.932 1.333", "O 2.279 -0.360 -0.707", "Si 3.675 0.347 -0.192", "O 0.001 1.085 -0.436", "Si 0.536 2.147 -1.542", "F 1.366 -2.636 -0.175", "N -2.573 0.814 0.385", "O -2.276 -1.722 1.663", "O 0.260 1.669 2.127", "O -2.304 -3.113 -0.754", "H -0.730 -0.521 -1.658", "H 0.372 -0.030 1.728", "H 3.386 1.338 0.871", "H 4.590 -0.690 0.344", "H 4.305 1.014 -1.353", "H -0.401 3.301 -1.671", "H 1.872 2.714 -1.193", "H 0.666 1.534 -2.897", "H -1.589 0.982 0.014", "H -2.838 1.565 1.029", "H -3.242 0.790 -0.391", "H -2.587 -0.104 0.888", "H -1.312 -1.558 1.716", "H -2.365 -2.309 0.876", "H 1.147 2.005 2.324", "H 0.196 1.662 1.131", "H -1.975 -4.024 -0.731", "H -1.547 -2.576 -1.078"], "the products' complex": ["O 1.175 0.035 -0.986", "Si 1.504 -1.343 -0.220", "O 1.099 -1.339 1.354", "O 0.812 -2.605 -0.942", "Si -0.465 -3.567 -1.334", "O 0.648 2.087 0.348", "Si 0.998 3.591 -0.140", "F 3.093 -1.617 -0.333", "N -1.871 1.031 0.250", "O -1.669 -1.349 1.840", "O 1.357 0.951 2.592", "O -1.192 0.256 -2.464", "H 0.996 0.917 -0.442", "H 1.261 -0.499 1.891", "H -1.280 -2.901 -2.377", "H 0.067 -4.849 -1.848", "H -1.298 -3.807 -0.131", "H -0.233 4.377 -0.454", "H 1.745 4.358 0.902", "H 1.841 3.599 -1.374", "H -1.919 0.749 -0.746", "H -1.898 0.177 0.846", "H -0.946 1.528 0.383", "H -2.654 1.649 0.483", "H -0.702 -1.472 1.716", "H -2.071 -2.139 1.448", "H 1.119 1.498 1.779", "H 2.268 1.194 2.814", "H -1.476 -0.610 -2.793", "H -0.307 0.099 -2.064"], "saddle 3": ["O 0.891 0.777 -0.426", "Si -0.577 0.440 0.251", "O -0.662 -0.240 1.786", "O -1.970 0.599 -0.651", "Si -3.101 1.766 -0.906", "O -0.492 -1.279 -0.426", "Si -1.634 -1.945 -1.454", "F -0.761 2.021 0.903", "N 2.004 3.214 -0.182", "O 1.385 -2.656 0.232", "O 3.114 -0.754 -0.421", "O 0.825 -2.298 2.808", "H 1.262 1.718 -0.305", "H -0.742 0.428 2.484", "H -4.079 1.210 -1.873", "H -2.491 2.989 -1.482", "H -3.807 2.115 0.351", "H -1.693 -1.240 -2.752", "H -2.970 -2.019 -0.827", "H -1.143 -3.326 -1.688", "H 0.415 -1.959 -0.118", "H 1.397 3.958 -0.534", "H 2.208 3.442 0.794", "H 2.888 3.290 -0.691", "H 2.167 -2.073 0.009", "H 1.304 -2.659 1.227", "H 2.323 -0.155 -0.489", "H 3.470 -0.816 -1.320", "H 0.225 -1.570 2.511", "H 0.244 -2.973 3.191"], "intermediate 2": ["O 0.895 0.806 -0.346", "Si -0.614 0.449 0.201", "O -0.816 -0.286 1.692", "O -1.909 0.536 -0.835", "Si -3.074 1.632 -1.228", "O -0.414 -1.303 -0.511", "Si -1.409 -1.957 -1.706", "F -0.911 2.001 0.843", "N 1.891 3.276 -0.096", "O 1.487 -2.708 0.312", "O 3.178 -0.658 -0.218", "O 0.612 -2.332 2.859", "H 1.231 1.764 -0.222", "H -0.985 0.350 2.403", "H -3.902 1.013 -2.289", "H -2.472 2.885 -1.742", "H -3.928 1.940 -0.055", "H -1.323 -1.184 -2.961", "H -2.802 -2.084 -1.234", "H -0.843 -3.309 -1.927", "H 0.388 -1.903 -0.170", "H 1.255 3.985 -0.470", "H 2.066 3.529 0.880", "H 2.779 3.385 -0.591", "H 2.242 -2.076 0.189", "H 1.296 -2.709 1.283", "H 3.677 -0.322 0.541", "H 2.366 -0.091 -0.265", "H 0.039 -1.620 2.485", "H 0.000 -3.010 3.181"], "saddle 4": ["O 1.064 1.062 -2.014", "Si 0.108 1.065 -0.673", "O -0.906 -0.192 -0.413", "O 0.571 1.962 0.622", "Si 0.161 3.371 1.373", "O 1.618 -0.243 0.143", "Si 2.399 0.073 1.589", "F -0.993 2.145 -1.296", "N -3.483 0.212 -0.470", "O -0.608 -2.189 1.499", "O -0.643 -2.377 -2.087", "O 1.766 -2.633 -0.866", "H 1.887 0.560 -1.939", "H -3.754 0.993 0.133", "H 0.409 4.528 0.480", "H -1.269 3.350 1.767", "H 1.010 3.481 2.581", "H 3.244 1.278 1.459", "H 3.261 -1.107 1.846", "H 1.444 0.224 2.706", "H -4.002 -0.608 -0.146", "H -3.828 0.431 -1.408", "H 1.702 -1.175 -0.249", "H -1.939 -0.002 -0.454", "H 0.146 -2.716 1.194", "H -0.669 -1.460 0.840", "H -0.819 -1.593 -1.514", "H -1.283 -3.047 -1.802", "H 0.924 -2.667 -1.390", "H 2.482 -2.726 -1.512"]}, "run_times": ["search by a learned potential (OrbMol-v2) plus a model of solvation (30 atoms): 705 s on 32 vCPUs (AMD EPYC).", "convergence of saddles, with the descents to their ends, by B3LYP-D4 in C-PCM water, in PySCF, 7 runs (30 atoms): 487 to 1,011 s each on 16 vCPUs (AMD EPYC, Intel Xeon).", "relaxation of the lowest candidates by B3LYP-D4 in C-PCM water, in PySCF, 4 runs (30 atoms): 466 to 688 s each on 16 vCPUs (AMD EPYC).", "vibrations by B3LYP-D4 in C-PCM water, in PySCF, 8 runs (30 atoms): 560 to 887 s each on 32 vCPUs (AMD EPYC, Intel Xeon).", "search by a learned potential (OrbMol-v2) plus a model of solvation, 3 runs (11 to 15 atoms): 97 to 397 s each on 16 vCPUs (AMD EPYC).", "relaxation of the lowest candidates by B3LYP-D4 in C-PCM water, in PySCF, 5 runs (2 to 15 atoms): 12 to 315 s each on 4 vCPUs (AMD EPYC, Intel Xeon).", "vibrations by B3LYP-D4 in C-PCM water, in PySCF (15 atoms): 145 s on 16 vCPUs (AMD EPYC).", "vibrations by B3LYP-D4 in C-PCM water, in PySCF, 4 runs (2 to 15 atoms): 7 to 250 s each on 4 vCPUs (AMD EPYC).", "search by a learned potential (OrbMol-v2) plus a model of solvation, 2 runs (2 to 6 atoms): 11 to 18 s each on 4 vCPUs (AMD EPYC).", "def2-TZVPD single points in PySCF, in four functionals in SMD water, and in ωB97M-V also in C-PCM and a vacuum, 8 runs (30 atoms): 580 to 879 s each on 8 vCPUs (AMD EPYC, Intel Xeon).", "def2-TZVPD single points in PySCF, in four functionals in SMD water, and in ωB97M-V also in C-PCM and a vacuum, 5 runs (2 to 15 atoms): 11 to 253 s each on 4 vCPUs (AMD EPYC)."]}